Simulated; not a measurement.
{"material": "amorphous SiO₂/largely crystalline HfO₂ with an oxide layer of 75% Po and 25% Ra", "family": "dipole layers between amorphous silica and largely crystalline hafnia", "design": {"dopant": "Ra", "codopant": "Po", "share": 75}, "added_cations_1e14_per_cm2": {"Po": 5.44, "Ra": 1.81}, "method": "Learned potentials made this structure. NEP89 quenched the two films, and PET-MAD relaxed them, and then, with every mass set to 25 u, melted the middle of the stack at 5000 K, held it at 3200 K for 4.5 ps, cooled it to 1400 K in 9 ps and then to 100 K, and relaxed it. r²SCAN at 500 eV (PAW, Γ point, dipole correction) then relaxed it for up to 12 steps, towards 0.12 eV/Å. Atoms tagged 0 stayed where the potentials put them, and those tagged 2 moved as one body. The undoped stacks' and crystalline oxides' values were calculated beforehand in the DFT code, with the same PAW files. A threshold shift is the vacuum step of a blank, which is the same stack with a layer of HfO₂, less this stack's.", "check_against_measurements": "This method missed its check: for six elements, differences between mean shifts were 0.32 V off, where 0.25 was allowed and predicting no change gives 0.44. That supports a large change's direction, and not its size. The other quantities are unchecked. No measured shift was compared for Po. No measured shift was compared for Ra.", "limits": "There is no silicon channel, gate metal or fixed charge, and the layer was put at the interface by hand. The potentials have no explicit long-range electrostatics. PET-MAD's energies favour large dipoles more than r²SCAN's do, so it probably exaggerates differences between layers. The slab's free faces can set its gap. The melt's height is fixed by an assumed volume for each oxide, which the added thickness mostly repeats.", "note": "This is one small glass. Its step scatters from glass to glass by 0.6 to 1.2 V, depending on the layer, so only the mean of many is a prediction. A state's shares are as the DFT code divides it among the atoms, and another division would give other shares.", "zero_of_the_shifts": "The blank only adds HfO₂ to HfO₂, which should shift nothing, yet its vacuum step lies 0.26 ± 0.05 V from that of the stack with no layer, for an unknown cause. So the zero of these shifts is unsure by about that much, and those from the blank were mostly more negative than the measured ones.", "threshold_shift_of_all_cells_V": {"mean": -1.266, "standard_error": 0.074, "cells": 126, "mean_from_the_stack_with_no_layer": -0.997}, "r2SCAN": {"vacuum_step_hafnia_less_silica_eV": -0.701, "slab_gap_eV": 3.009, "highest_filled_state_shares": {"Si": 0.0, "O": 0.96, "Hf": 0.04, "Po": 0.0, "Ra": 0.0}, "lowest_empty_state_shares": {"Si": 0.01, "O": 0.46, "Hf": 0.05, "Po": 0.48, "Ra": 0.0}, "threshold_shift_V": -0.703, "largest_force_left_eV_per_angstrom": 0.095, "dopants": {"Po": {"effective_coordination_number": 4.05, "oxygen_bond_angstrom": 2.11, "share_of_its_oxygens_on_Si": 0.22, "share_of_its_oxygens_on_Hf": 0.74}, "Ra": {"effective_coordination_number": 7.7, "oxygen_bond_angstrom": 2.88, "share_of_its_oxygens_on_Si": 0.24, "share_of_its_oxygens_on_Hf": 0.71}}, "Si_O_Si_bridges": 40, "oxygens_on_one_Si": 16, "O_O_bonds": 0}, "structure_from_the_learned_potentials": {"cell_angstrom": [10.5, 10.5, 30.0], "elements": "Si O Si O O Si Si O Si O O O O Si O Si O O O O Si O Si O O Si Si Si O O O O Si O O Si O O O Si O O O Si O Si O O O O O O O Si Si O O O O O O O Si Si Si O Si O O Si O O O Hf O O O Hf Hf O Hf O O O O O O O O O O Hf O O O Hf O O O Hf O O O O O Hf O O O Hf O Hf O Hf Hf O Hf O O O O O Hf Hf O Hf Hf O O O Hf O Hf Hf O O Hf O O O Hf O Hf Hf Po O Po Ra O O O O Po O O O O Po O O Ra O Po O Po O", "tags": "0000110001101111111110100001111010101101010011010100110011100000000011001221112122121221222111111121221122212212212212111222111122122112212221111111111111111111111111", "positions_angstrom": [[4.75, 7.036, 8.795], [2.42, 5.132, 6.049], [0.911, 1.338, 6.314], [9.968, 1.146, 5.545], [8.529, 6.517, 10.338], [7.426, 5.722, 9.482], [4.015, 5.354, 6.427], [6.361, 6.863, 9.005], [9.177, 10.267, 5.978], [10.356, 8.192, 10.093], [7.58, 6.173, 15.284], [8.077, 5.046, 8.148], [2.65, 4.237, 10.602], [10.467, 9.848, 15.444], [4.054, 0.4, 15.992], [8.35, 9.294, 13.236], [4.627, 5.155, 14.758], [6.931, 4.559, 10.543], [4.37, 0.597, 9.257], [2.162, 9.103, 9.441], [1.577, 4.686, 9.53], [4.184, 5.686, 8.036], [3.133, 10.339, 10.071], [8.884, 2.545, 8.26], [4.571, 6.675, 5.639], [6.017, 2.934, 6.402], [1.333, 4.062, 6.643], [8.122, 1.022, 10.99], [7.941, 10.336, 12.061], [8.014, 2.411, 11.785], [9.54, 9.987, 14.12], [9.097, 10.41, 7.618], [6.116, 6.521, 18.353], [2.568, 8.235, 5.658], [0.091, 4.276, 10.171], [8.727, 3.839, 7.287], [9.626, 3.338, 15.24], [3.925, 9.681, 11.405], [7.56, 3.459, 6.197], [7.515, 3.94, 11.942], [10.188, 4.301, 6.65], [6.868, 1.058, 9.993], [1.618, 2.688, 5.808], [0.97, 7.788, 9.011], [1.48, 6.289, 9.191], [9.64, 7.26, 11.197], [4.386, 8.223, 7.735], [5.286, 6.017, 17.074], [6.209, 0.022, 7.654], [9.48, 0.845, 10.089], [0.701, 8.116, 7.476], [10.209, 9.089, 5.458], [2.637, 1.354, 13.53], [10.422, 4.609, 11.759], [6.171, 10.5, 6.024], [0.667, 1.459, 7.914], [8.912, 4.67, 12.356], [6.008, 0.092, 18.179], [4.097, 7.174, 10.234], [5.818, 1.536, 5.563], [7.659, 10.104, 5.448], [1.819, 3.884, 8.164], [4.148, 8.184, 6.112], [5.887, 1.155, 8.764], [1.2, 8.951, 6.172], [4.926, 4.071, 6.01], [9.696, 1.158, 8.504], [5.078, 9.391, 5.523], [6.546, 8.1, 18.36], [5.085, 3.83, 13.914], [1.77, 10.483, 6.184], [5.759, 2.565, 7.973], [7.124, 7.888, 20.952], [4.362, 2.504, 24.128], [0.362, 9.507, 22.539], [7.209, 4.228, 20.876], [1.921, 4.422, 20.799], [2.409, 9.36, 20.039], [7.028, 7.754, 23.025], [3.756, 9.05, 14.02], [4.365, 6.002, 24.126], [3.219, 0.754, 24.549], [1.429, 2.778, 18.775], [5.661, 7.752, 24.497], [1.197, 4.704, 16.846], [0.364, 6.006, 22.539], [5.612, 9.506, 22.541], [6.55, 4.115, 13.218], [0.409, 4.254, 24.494], [8.138, 2.504, 22.736], [8.14, 6.004, 22.734], [3.606, 5.857, 20.594], [6.839, 0.87, 20.799], [2.336, 7.548, 20.867], [4.152, 3.385, 12.681], [3.438, 5.254, 16.708], [5.237, 6.369, 19.68], [2.13, 0.79, 20.87], [8.468, 4.254, 24.547], [0.926, 4.85, 18.908], [5.61, 2.505, 22.54], [3.22, 7.755, 24.548], [10.259, 0.589, 16.474], [0.377, 9.605, 19.834], [0.359, 2.503, 22.536], [9.614, 2.503, 24.124], [3.218, 4.254, 24.552], [6.532, 2.937, 18.346], [5.66, 4.253, 24.497], [9.617, 9.503, 24.127], [4.355, 3.903, 20.654], [9.613, 6.003, 24.124], [0.412, 0.755, 24.496], [2.47, 2.679, 11.905], [1.777, 4.254, 23.023], [2.89, 9.505, 22.737], [2.795, 2.558, 20.216], [5.613, 6.003, 22.54], [0.857, 3.661, 12.65], [5.27, 8.465, 16.093], [2.091, 8.955, 17.989], [8.471, 0.756, 24.552], [4.364, 9.504, 24.126], [7.027, 0.754, 23.026], [5.178, 2.56, 14.94], [10.407, 8.571, 18.281], [6.243, 9.45, 20.121], [9.782, 4.28, 19.972], [2.888, 2.505, 22.738], [2.891, 6.003, 22.737], [5.954, 2.71, 20.25], [5.66, 0.756, 24.498], [1.777, 0.753, 23.022], [3.142, 8.839, 16.112], [10.338, 6.642, 18.768], [8.139, 9.504, 22.743], [1.779, 7.754, 23.023], [9.914, 8.537, 16.282], [8.47, 7.751, 24.551], [0.411, 7.755, 24.495], [7.026, 4.254, 23.023], [1.505, 9.558, 15.173], [5.954, 7.027, 14.804], [5.065, 1.844, 17.154], [3.617, 7.78, 12.166], [9.538, 2.876, 17.742], [0.647, 2.554, 16.421], [10.098, 6.219, 14.908], [4.345, 1.782, 19.205], [4.355, 9.329, 19.979], [8.613, 9.59, 18.521], [2.825, 5.668, 18.697], [7.887, 3.379, 16.569], [5.364, 7.102, 12.814], [7.127, 1.51, 16.272], [2.297, 1.104, 10.677], [0.258, 6.235, 11.872], [7.195, 9.563, 16.924], [7.162, 8.756, 14.148], [2.711, 6.947, 15.85], [9.578, 1.381, 20.132], [3.752, 3.325, 17.018], [4.407, 0.564, 13.92], [7.522, 5.653, 18.43], [8.504, 5.82, 20.268], [9.08, 8.031, 12.482]]}, "structure_after_r2SCAN": {"cell_angstrom": [10.5, 10.5, 30.0], "elements": "Si O Si O O Si Si O Si O O O O Si O Si O O O O Si O Si O O Si Si Si O O O O Si O O Si O O O Si O O O Si O Si O O O O O O O Si Si O O O O O O O Si Si Si O Si O O Si O O O Hf O O O Hf Hf O Hf O O O O O O O O O O Hf O O O Hf O O O Hf O O O O O Hf O O O Hf O Hf O Hf Hf O Hf O O O O O Hf Hf O Hf Hf O O O Hf O Hf Hf O O Hf O O O Hf O Hf Hf Po O Po Ra O O O O Po O O O O Po O O Ra O Po O Po O", "tags": "0000110001101111111110100001111010101101010011010100110011100000000011001221112122121221222111111121221122212212212212111222111122122112212221111111111111111111111111", "positions_angstrom": [[4.75, 7.036, 8.795], [2.42, 5.132, 6.049], [0.911, 1.338, 6.314], [9.968, 1.146, 5.545], [8.532, 6.525, 10.337], [7.432, 5.727, 9.474], [4.015, 5.354, 6.427], [6.361, 6.863, 9.005], [9.177, 10.267, 5.978], [10.371, 8.195, 10.111], [7.479, 6.164, 15.092], [8.077, 5.046, 8.148], [2.663, 4.254, 10.614], [10.391, 9.706, 15.338], [3.913, 0.278, 15.796], [8.267, 9.278, 13.2], [4.501, 4.99, 14.52], [6.95, 4.543, 10.513], [4.373, 0.597, 9.249], [2.154, 9.09, 9.412], [1.595, 4.69, 9.525], [4.184, 5.686, 8.036], [3.121, 10.33, 10.024], [8.884, 2.545, 8.26], [4.571, 6.675, 5.639], [6.017, 2.934, 6.402], [1.333, 4.062, 6.643], [8.131, 0.997, 10.967], [7.9, 10.282, 11.978], [8.06, 2.383, 11.768], [9.381, 10.056, 14.113], [9.097, 10.41, 7.618], [6.094, 6.328, 18.063], [2.568, 8.235, 5.658], [0.112, 4.259, 10.157], [8.727, 3.839, 7.287], [9.627, 3.076, 15.04], [3.888, 9.651, 11.353], [7.56, 3.459, 6.197], [7.548, 3.908, 11.892], [10.188, 4.301, 6.65], [6.872, 1.081, 9.982], [1.618, 2.688, 5.808], [0.97, 7.788, 9.011], [1.474, 6.289, 9.191], [9.639, 7.267, 11.208], [4.386, 8.223, 7.735], [5.217, 5.848, 16.797], [6.209, 0.022, 7.654], [9.494, 0.832, 10.082], [0.701, 8.116, 7.476], [10.209, 9.089, 5.458], [2.482, 1.322, 13.496], [10.445, 4.608, 11.736], [6.171, 10.5, 6.024], [0.667, 1.459, 7.914], [8.93, 4.652, 12.316], [5.859, -0.078, 17.882], [4.038, 7.147, 10.193], [5.818, 1.536, 5.563], [7.659, 10.104, 5.448], [1.819, 3.884, 8.164], [4.148, 8.184, 6.112], [5.887, 1.155, 8.764], [1.2, 8.951, 6.172], [4.926, 4.071, 6.01], [9.696, 1.158, 8.504], [5.078, 9.391, 5.523], [6.447, 7.914, 18.076], [5.106, 3.673, 13.79], [1.77, 10.483, 6.184], [5.759, 2.565, 7.973], [7.177, 7.733, 20.658], [4.383, 2.358, 23.847], [0.383, 9.362, 22.259], [7.17, 4.055, 20.591], [1.919, 4.318, 20.548], [2.417, 9.213, 19.779], [7.049, 7.608, 22.745], [3.627, 8.998, 13.837], [4.386, 5.857, 23.846], [3.24, 0.609, 24.269], [1.325, 2.683, 18.563], [5.682, 7.607, 24.217], [1.102, 4.587, 16.681], [0.385, 5.86, 22.259], [5.634, 9.361, 22.261], [6.56, 4.073, 13.146], [0.43, 4.108, 24.214], [8.159, 2.358, 22.456], [8.162, 5.859, 22.454], [3.636, 5.717, 20.358], [6.814, 0.733, 20.504], [2.337, 7.394, 20.587], [4.26, 3.055, 12.554], [3.333, 5.09, 16.5], [5.285, 6.129, 19.426], [2.157, 0.653, 20.602], [8.49, 4.108, 24.267], [0.872, 4.819, 18.747], [5.631, 2.36, 22.26], [3.241, 7.609, 24.268], [10.402, 0.354, 16.499], [0.388, 9.544, 19.587], [0.38, 2.357, 22.256], [9.635, 2.357, 23.844], [3.239, 4.109, 24.272], [6.436, 2.8, 18.018], [5.681, 4.107, 24.216], [9.638, 9.357, 23.847], [4.329, 3.746, 20.411], [9.634, 5.857, 23.844], [0.433, 0.609, 24.216], [2.45, 2.638, 11.855], [1.798, 4.109, 22.743], [2.911, 9.359, 22.457], [2.746, 2.433, 19.975], [5.634, 5.858, 22.259], [0.891, 3.69, 12.644], [5.138, 8.354, 15.896], [2.059, 8.803, 17.758], [8.492, 0.61, 24.271], [4.385, 9.359, 23.846], [7.048, 0.608, 22.746], [5.309, 2.475, 14.874], [10.231, 8.537, 18.121], [6.28, 9.301, 19.815], [9.76, 4.199, 19.757], [2.908, 2.359, 22.458], [2.912, 5.857, 22.457], [5.922, 2.562, 19.976], [5.681, 0.61, 24.218], [1.798, 0.608, 22.742], [3.023, 8.682, 15.928], [10.286, 6.599, 18.609], [8.16, 9.359, 22.463], [1.8, 7.608, 22.743], [9.753, 8.401, 16.109], [8.491, 7.606, 24.271], [0.432, 7.61, 24.215], [7.047, 4.108, 22.743], [1.37, 9.301, 14.917], [5.797, 6.858, 14.67], [4.974, 1.7, 16.943], [3.504, 7.74, 12.066], [9.408, 2.679, 17.539], [0.63, 2.411, 16.355], [10.055, 6.045, 14.798], [4.267, 1.666, 18.94], [4.371, 9.155, 19.732], [8.416, 9.448, 18.383], [2.834, 5.537, 18.461], [7.863, 3.048, 16.235], [5.217, 7.036, 12.69], [7.163, 1.168, 16.034], [2.27, 1.095, 10.617], [0.266, 6.236, 11.862], [7.064, 9.393, 16.659], [7.013, 8.761, 14.032], [2.682, 6.782, 15.571], [9.582, 1.314, 19.961], [3.566, 3.138, 16.736], [4.237, 0.454, 13.763], [7.518, 5.507, 18.124], [8.411, 5.694, 19.996], [9.078, 8.021, 12.505]]}, "run_times": ["melt and quench of 2 cells with the learned potential PET-MAD, 64 runs (166 atoms): 2,063 to 6,003 s each on 4 vCPUs (AMD EPYC, Intel Xeon).", "r²SCAN relaxation, 128 runs (166 atoms): 557 to 3,109 s each on 16 vCPUs (AMD EPYC, Intel Xeon).", "HSE06 single point, 4 runs (166 atoms): 847 to 1,569 s each on 16 vCPUs (AMD EPYC, Intel Xeon)."]}